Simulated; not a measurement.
{"formula": "HfZrO4", "space_group": "Cmmm", "property": "a dopant's or impurity's charge states, levels and formation energy", "of": {"defect": "Mg on Hf's site"}, "series": ["Guests on Hf's site in HfZrO4 (Cmmm)", "Mg on Hf's site in different crystals"], "results": {"r²SCAN": {"method": {"name": "r²SCAN supercell at one k-point, searched from several starting structures in PBEsol, corrected for its size, and set against HSE06's band edges, with the energies of the states that are stable or nearly so from a larger supercell of 144 atoms", "program": "VASP 6.6.1 for the supercells and the alignment of the band edges, and our DFT code for the host's permittivities, gap in HSE06 and competing phases, with our own scripts for the search, the relaxations and the size correction", "known_error": "As it's run here, against 16 measured levels of s and p elements on a site (12 in Si or Ge), this method was 0.09 eV off on average, or 7% of the gap (34% at worst), where guessing mid-gap is 31% off. That passed our mark. It gave no value for 2 more. The tests of the method as it's run here weren't blind: the calculation, and our rules for which values count, were refined after results on those cases had been seen, though nothing was fitted to them. Localised holes have come out as much as 0.8 eV too deep, which for Zn in Ga₂O₃ was 108% of the measured depth. Formation energies were checked only for 8 interstitial 3d metals in Si, and were 0.43 eV (16%) from measured ones on average, and mostly too low.", "formation_energies": "They are VASP's, all lowered by 0.12 eV, which is our DFT code's difference from it on single points at a charge of −2, each with its own elements. That is because VASP's PAW files here are lighter."}, "values": {"host_band_gap_in_HSE06_eV": 5.3, "stable_charges": [0, -1, -2], "further_charges_may_be_stable": true, "transition_levels": [{"charges": "0/-1", "above_valence_band_eV": null, "below_conduction_band_eV": null}, {"charges": "-1/-2", "rests_on": "the carrier's orbital in the distorted cell without it, which avoids self-interaction", "above_valence_band_eV": 0.95, "below_conduction_band_eV": 4.35, "kind": "hole localised at the defect"}], "formation_energy_with_fermi_level_at_valence_band_top_eV": {"0": 3.92, "-1": 4.13, "-2": 5.08}, "formation_energy_with_fermi_level_in_mid_gap_eV": -0.21, "growth_for_these_energies": {"favours_the_defect": "most", "chemical_potentials_from_elements_at_0_K_eV": {"Mg": -4.85, "Hf": -9.21}, "in_equilibrium_with": ["the phases into which the crystal would decompose, in its place", "O₂ gas at 1000 K and 1 bar", "solid MgO from the Materials Project", "solid HfO₂ from the Materials Project"]}, "unpaired_electrons": {"0": 0, "-1": 1, "-2": 0}, "capture_of_a_carrier": {"charge_before": -1, "captures": "electron", "zero_phonon_line_eV": 4.35, "relaxation_energy_eV": 1.47, "mean_phonon_energy_meV": 51, "huang_rhys_factor": 29.1, "classical_barrier_to_nonradiative_capture_eV": 1.41, "emission_peak_if_radiative_eV": 2.88, "emission_width_at_300_K_eV": 0.74}}, "bader_charges": {"method": "Bader's partition of r²SCAN's density in our DFT code, on VASP's structures and spins, in units of e. They are usually much smaller than formal charges.", "by_the_cell's_charge": {"0": {"guest": 1.77, "atom_that_it_replaces": 2.75, "nearest_neighbours": [{"element": "O", "count": 6, "mean_charge": -1.18, "in_the_perfect_crystal": -1.37}]}, "−2": {"guest": 1.77, "atom_that_it_replaces": 2.75, "nearest_neighbours": [{"element": "O", "count": 6, "mean_charge": -1.38, "in_the_perfect_crystal": -1.37}]}}}, "second_code": {"method": "Our DFT code repeated the stable states in r²SCAN as single points on VASP's structures and spins, with its own PAW files and its own energies of the elements. It then searched each for a lower electronic state, with the spin free and the atoms held. The structures, the band edges, any change in a larger supercell and any hydrogen-like estimate are taken from the first calculation, so those aren't checked. For a localised carrier only the closed shell at its structure was repeated, since its energy is taken from that.", "levels_above_valence_band": {"(−1/−2)": {"VASP_eV": 0.95, "dft_eV": 0.96, "difference_as_percent_of_the_gap": 0.2}}, "formation_energy_from_the_elements_in_mid_gap": {"VASP_eV": 4.27, "dft_eV": 4.15, "difference_as_percent": -2.9}, "search_by_charge": {"0": "It found no state more than 0.05 eV lower.", "−2": "It found no state more than 0.05 eV lower."}}}, "HSE06": {"method": {"name": "HSE06 supercell at one k-point, with the atoms relaxed from where r²SCAN left them after a search in PBEsol, and corrected for its size, with r²SCAN's changes of energy in a larger supercell of 144 atoms", "program": "Our DFT code, after the semilocal runs in VASP 6.6.1, with our own scripts for the search, the relaxations and the size correction", "known_error": "As it's run here, against 18 measured levels of s and p elements on a site (13 in Si or Ge), this method was 0.08 eV off on average, or 9% of the gap (36% at worst), and mostly too high, where guessing mid-gap is 32% off. That passed our mark. The tests of the method as it's run here weren't blind: the calculation, and our rules for which values count, were refined after results on those cases had been seen, though nothing was fitted to them. It usually binds a localised hole less deeply than the study in r²SCAN does."}, "values": {"host_band_gap_eV": 5.36, "stable_charges": [2, 1, -2], "transition_levels": [{"charges": "+2/+1", "above_valence_band_eV": 0.46, "below_conduction_band_eV": 4.9}, {"charges": "+1/-2", "above_valence_band_eV": 0.8, "below_conduction_band_eV": 4.56}], "further_charges_may_be_stable": true}}, "DD-RSH-CAM": {"method": {"name": "DD-RSH-CAM supercell at one k-point, with the atoms relaxed from where r²SCAN left them after a search in PBEsol, and corrected for its size, with r²SCAN's changes of energy in a larger supercell of 144 atoms", "program": "Our DFT code, after the semilocal runs in VASP 6.6.1, with our own scripts for the search, the relaxations and the size correction", "known_error": "As it's run here, against 16 measured levels of s and p elements on a site (13 in Si or Ge), this method was 0.10 eV off on average, or 10% of the gap (42% at worst), and mostly too high, where guessing mid-gap is 31% off. That passed our mark. It gave no value for 2 more. The tests of the method as it's run here weren't blind: the calculation, and our rules for which values count, were refined after results on those cases had been seen, though nothing was fitted to them. Localised holes have come out over 1 eV too deep, which for Li in MgO is over 150% of the measured depth."}, "values": {"host_band_gap_eV": 6.52, "stable_charges": [2, 1, -1, -2], "transition_levels": [{"charges": "+2/+1", "above_valence_band_eV": 1.25, "below_conduction_band_eV": 5.27}, {"charges": "+1/-1", "above_valence_band_eV": 1.56, "below_conduction_band_eV": 4.96}, {"charges": "-1/-2", "above_valence_band_eV": 1.72, "below_conduction_band_eV": 4.8}], "further_charges_may_be_stable": true}}}, "agreement": "The functionals r²SCAN, HSE06 and DD-RSH-CAM agree that this defect can turn negative (an acceptor level), but not on whether it can also turn positive (a donor level): in r²SCAN it is stable at a charge of 0, −1 and −2; in HSE06 at +2, +1 and −2; in DD-RSH-CAM at +2, +1, −1 and −2. A level counts here however deep it is, and needn't dope the crystal. In r²SCAN a state at a disputed charge isn't counted, so that difference may not be real. Further charges may be stable in each. Of the levels that can be compared, (+2/+1) differs most: HSE06 and DD-RSH-CAM put it 9% and 19% of the way up their gaps, and differ by 10% of the gap. Levels that aren't settled in r²SCAN are left out of this comparison, and may differ more. These results aren't independent: the hybrids start from r²SCAN's structures and spins, or from each other's, and try no other charge, and r²SCAN takes HSE06's band edges.", "formation_energy_from_the_elements_in_mid_gap": {"about": "The guest comes from its element at 0 K, and any atom that it replaces returns to its own, so no compound limits their chemical potentials. The Fermi level is in the middle of HSE06's gap, and each method has its own lowest charge there. The elements have r²SCAN's structures and magnetic orders in each method, but for weak moments and moves worth under 0.05 eV, and any change that r²SCAN found in a larger supercell is added in each. Unless it's noted otherwise, the r²SCAN and rev-vdW-DF2 values are VASP's, shifted by our DFT code's difference from it on single points in r²SCAN. The HSE06 value comes from the same code and supercells as its levels, with no dispersion forces. The rev-vdW-DF2 value comes from single points in VASP on r²SCAN's structures and spins, at each charge within 0.5 eV of the lowest in r²SCAN. HSE06's and rev-vdW-DF2's formation energies haven't been checked against measurements. HSE06's value rests on elemental Hf, and a hybrid is poorly suited to a metal with partly filled d bands.", "r²SCAN": {"program": "VASP, shifted towards our DFT code", "charge": -2, "energy_eV": 4.15}, "HSE06": {"program": "our DFT code", "charge": -2, "energy_eV": 4.28, "by_charge_with_fermi_level_at_valence_band_top_eV": {"+2": 6.79, "+1": 7.25, "−2": 9.64}}, "rev-vdW-DF2": {"program": "VASP, shifted towards our DFT code", "charge": -2, "energy_eV": 3.65}, "agreement": {"on_the_sign": "they agree", "spread_eV": 0.63, "spread_as_percent_of_the_mean_size": 16}}, "explaining_quantities": {"about": "These are for the first supercell, and the charges that came out stable, except those whose energy is only an estimate. Each functional relaxes from the last one's structure, and stops once it's predicted to gain under 8 meV more (16 in r²SCAN, after its first step), so distances may be a few hundredths of an Å off its own minimum, or still the last one's. One k-point can split bonds that should be equal, by as much as 6% for a soft centre in a narrow gap, and so a splitting of that size doesn't show a real distortion. A guest's move off its site may be false too. Orbitals are Kohn–Sham ones at the supercell's one k-point, which misses the band edges, and count from that functional's own valence-band top with no correction for the cell's charge, so they aren't transition levels. The nearest atoms needn't all be bonded.", "host_band_edges_on_r²SCAN's_structure_with_the_mean_potentials_aligned": {"r²SCAN": {"valence_band_top_eV": 0.0, "conduction_band_bottom_eV": 4.17}, "HSE06": {"valence_band_top_eV": -0.7, "conduction_band_bottom_eV": 4.59}}, "host_static_permittivity_in_r²SCAN_principal_values": [27.3, 30.3, 32.2], "r²SCAN": {"moments_and_shares": "within VASP's atomic spheres", "nearest_atoms_of_the_replaced_atom_Å": {"O": [2.08, 2.08, 2.09, 2.09, 2.09, 2.09]}, "by_charge": {"0": {"no_atom_moved_in_this_functional": true, "nearest_atoms_Å": {"O": [1.97, 2.03, 2.05, 2.14, 2.18, 2.2]}, "guest_off_its_site_Å": 0.27, "largest_move_of_a_host_atom_Å": 1.06, "the_cell's_moment_μB": 0, "highest_filled_orbital": {"eV": -0.02, "percent_on_the_guest": 0}, "lowest_empty_orbital": {"eV": 3.43, "percent_on_the_guest": 0}}, "-1": {"nearest_atoms_Å": {"O": [2.1, 2.1, 2.1, 2.15, 2.16, 2.17]}, "guest_off_its_site_Å": 0.06, "largest_move_of_a_host_atom_Å": 0.15, "percent_of_the_trapped_carrier_on_the_guest": 0}, "-2": {"no_atom_moved_in_this_functional": true, "nearest_atoms_Å": {"O": [2.1, 2.1, 2.15, 2.15, 2.18, 2.19]}, "guest_off_its_site_Å": 0.02, "largest_move_of_a_host_atom_Å": 0.08, "the_cell's_moment_μB": 0, "highest_filled_orbital": {"eV": -0.1, "percent_on_the_guest": 0}, "lowest_empty_orbital": {"eV": 4.37, "percent_on_the_guest": 0}}}}, "HSE06": {"moments_and_shares": "Hirshfeld's and Voronoi's, in our DFT code", "nearest_atoms_of_the_replaced_atom_Å": {"O": [2.09, 2.09, 2.1, 2.1, 2.1, 2.1]}, "by_charge": {"+2": {"nearest_atoms_Å": {"O": [1.86, 1.96, 1.99, 2.02, 2.1, 2.37]}, "guest_off_its_site_Å": 0.51, "largest_move_of_a_host_atom_Å": 1.4, "the_cell's_moment_μB": 0, "highest_filled_orbital": {"eV": -0.14, "percent_on_the_guest": 0}, "lowest_empty_orbital": {"eV": 4.72, "percent_on_the_guest": 0}}, "+1": {"nearest_atoms_Å": {"O": [1.92, 1.97, 2.1, 2.11, 2.17, 2.26]}, "guest_off_its_site_Å": 0.4, "largest_move_of_a_host_atom_Å": 1.15, "the_cell's_moment_μB": 1, "moment_on_the_guest_μB": 0.01, "highest_filled_orbital": {"eV": -0.13, "percent_on_the_guest": 0}, "lowest_empty_orbital": {"eV": 2.03, "percent_on_the_guest": 1}}, "-2": {"nearest_atoms_Å": {"O": [2.11, 2.11, 2.15, 2.15, 2.18, 2.18]}, "guest_off_its_site_Å": 0.02, "largest_move_of_a_host_atom_Å": 0.07, "the_cell's_moment_μB": 0, "highest_filled_orbital": {"eV": -0.12, "percent_on_the_guest": 0}, "lowest_empty_orbital": {"eV": 5.5, "percent_on_the_guest": 0}}}}, "DD-RSH-CAM": {"moments_and_shares": "Hirshfeld's and Voronoi's, in our DFT code", "nearest_atoms_of_the_replaced_atom_Å": {"O": [2.09, 2.09, 2.09, 2.09, 2.1, 2.1]}, "by_charge": {"+2": {"nearest_atoms_Å": {"O": [1.86, 1.96, 1.99, 2.0, 2.14, 2.31]}, "guest_off_its_site_Å": 0.51, "largest_move_of_a_host_atom_Å": 1.44, "the_cell's_moment_μB": 0, "highest_filled_orbital": {"eV": -0.14, "percent_on_the_guest": 0}, "lowest_empty_orbital": {"eV": 6.23, "percent_on_the_guest": 0}}, "+1": {"nearest_atoms_Å": {"O": [1.91, 1.97, 2.1, 2.11, 2.19, 2.27]}, "guest_off_its_site_Å": 0.42, "largest_move_of_a_host_atom_Å": 1.22, "the_cell's_moment_μB": 1, "moment_on_the_guest_μB": 0.01, "highest_filled_orbital": {"eV": -0.14, "percent_on_the_guest": 0}, "lowest_empty_orbital": {"eV": 3.75, "percent_on_the_guest": 1}}, "-1": {"nearest_atoms_Å": {"O": [2.08, 2.12, 2.12, 2.15, 2.17, 2.18]}, "guest_off_its_site_Å": 0.1, "largest_move_of_a_host_atom_Å": 0.17, "the_cell's_moment_μB": 1, "moment_on_the_guest_μB": 0.01, "highest_filled_orbital": {"eV": -0.13, "percent_on_the_guest": 0}, "lowest_empty_orbital": {"eV": 3.82, "percent_on_the_guest": 1}}, "-2": {"nearest_atoms_Å": {"O": [2.13, 2.13, 2.15, 2.15, 2.18, 2.18]}, "guest_off_its_site_Å": 0.02, "largest_move_of_a_host_atom_Å": 0.08, "the_cell's_moment_μB": 0, "highest_filled_orbital": {"eV": -0.13, "percent_on_the_guest": 0}, "lowest_empty_orbital": {"eV": 6.66, "percent_on_the_guest": 0}}}}}, "structure": {"host": {"relaxed_in": "r²SCAN", "relaxed_by": "our DFT code", "cell": {"a": 6.855, "b": 6.871, "c": 3.238}, "sites": [["Hf", "2a", 0, 0, 0], ["Zr", "2c", 0.5, 0, 0.5], ["O", "4g", 0.3043, 0, 0], ["O", "4j", 0, 0.1935, 0.5]], "starting_structure": "a calculated one from the Materials Project"}, "defect_in_r²SCAN": {"supercell_vectors_Å": [[6.855, -6.871, 0.0], [-6.855, -6.871, 0.0], [0.0, 0.0, -9.715]], "the_16_nearest_atoms_from_the_guest_by_charge_Å": {"0": [["O", -1.96, 0.19, 0.08], ["O", 0.23, -1.21, -1.61], ["O", 1.75, 0.7, 0.8], ["O", 0.1, -1.23, 1.75], ["O", 0.64, 1.38, 1.56], ["O", 0.18, 1.49, -1.6], ["Hf", 0.22, 0.17, -3.11], ["Hf", 0.19, 0.02, 3.33], ["O", -1.14, -3.28, 0.05], ["Zr", -3.18, 0.18, -1.54], ["Zr", 0.21, -3.25, -1.56], ["O", 1.55, -3.3, 0.06], ["Zr", -3.25, 0.18, 1.65], ["Zr", 0.2, -3.25, 1.68], ["O", -1.86, 0.17, -3.18], ["O", -1.13, 3.56, 0.1]], "-1": [["O", 2.1, 0.07, 0.03], ["O", -2.1, 0.07, 0.03], ["O", 0.0, -1.3, -1.65], ["O", 0.0, -1.3, 1.71], ["O", 0.0, 1.39, 1.64], ["O", 0.0, 1.41, -1.65], ["Hf", 0.0, 0.07, -3.15], ["Hf", 0.0, -0.06, 3.31], ["O", -1.35, -3.39, 0.02], ["O", 1.35, -3.39, 0.02], ["Zr", 0.0, -3.32, -1.6], ["Zr", 0.0, -3.32, 1.64], ["Zr", 3.36, 0.06, -1.57], ["Zr", -3.36, 0.06, -1.57], ["O", -1.35, 3.49, 0.04], ["O", 1.34, 3.49, 0.04]], "-2": [["O", 2.1, -0.02, 0.0], ["O", -2.1, -0.02, 0.0], ["O", 0.0, 1.34, -1.68], ["O", 0.0, 1.34, 1.68], ["O", 0.0, -1.38, 1.69], ["O", 0.0, -1.39, -1.69], ["Hf", 0.0, -0.02, -3.19], ["Hf", 0.0, -0.02, 3.2], ["O", 1.35, 3.42, 0.0], ["O", -1.35, 3.42, 0.0], ["O", -1.35, -3.47, 0.0], ["O", 1.35, -3.47, 0.0], ["Zr", 3.37, -0.02, 1.59], ["Zr", -3.37, -0.02, -1.59], ["Zr", 0.0, 3.36, 1.62], ["Zr", 0.0, 3.36, -1.62]]}}}, "notes": {"on all the methods": ["Charges from +2 to −2 were calculated, in a supercell of 72 atoms whose images lie 9.7 Å apart. There, at one mean-value k-point, away from Γ, VASP relaxed 60 defect structures with PBEsol, and then, with r²SCAN, the best at each charge that the defect held. A relaxation stops, often at its first step in the second functional, once it is predicted to gain under 4 meV more in the first or 8 meV in the second (16 after its first step), and that gain is counted. One that runs out of steps may have up to 50 meV left. The size correction (after Kumagai and Oba) uses a static permittivity of 27 to 32 by axis. Of the structures in PBEsol, 40 began from random distortions, at charges of +2, +1, 0 and −2, and 35 of these came to no usable end. Where PBEsol left other forms near the best there, the lowest few were relaxed in r²SCAN too. That stage found no clearly lower state that is counted.", "Only the nearest neighbours are listed, so longer bonds may be left out.", "Every value leaves out spin–orbit coupling, which in r²SCAN hardly changes the host's gap.", "The host was relaxed with its symmetry kept. On a coarser k-mesh that both codes took, VASP's gap with the supercell's PAW files differs from our DFT code's in HSE06 by −0.014 eV (−0.3%), and in DD-RSH-CAM by −0.007 eV (−0.1%).", "DD-RSH-CAM's share of exact exchange comes from the electronic permittivity in r²SCAN, and wasn't made self-consistent. Fitted to the screening in the random-phase approximation on r²SCAN's bands, its inverse range is 1.44 Å⁻¹.", "The search can still miss a lower structure. In 91 settled defects of a random sample, twelve further random starting structures at each charge that they held lowered the least energy at some Fermi level by over 0.1 eV in 11, in r²SCAN's first supercell. The median of those falls was 0.4 eV (17% of the gap), and the largest 1.9 eV. Counting unstable charges too, 27 of 424 states fell by over 0.1 eV. This record's values include no such further random structures.", "To scale any error here, 0.1 eV is 1.9% of this crystal's gap in HSE06. The tests and other runs of ours that the methods' notes cite mostly used earlier builds of the programs."], "on r²SCAN": ["Aligned by the mean electrostatic potential, HSE06's valence-band top lies 0.70 eV below r²SCAN's, and its conduction-band bottom 0.42 eV above r²SCAN's, whose gap is 4.17 eV with the supercell's settings. Unless it is said below, a deep level stays put while those edges move, so its depth changes by that edge's shift.", "With r²SCAN, VASP also relaxed the states that are stable or nearly so in a larger supercell, of 144 atoms whose images lie 13.7 Å apart, and corrected them likewise. That changed their energies by −0.05 eV at 0, −0.01 eV at −1 with the hole trapped and +0.04 eV at −2. The results include those changes, while the structures and the relaxation that follows a capture are the first cell's. Any other charge takes the change of the nearest one that was repeated without a trapped carrier. Counting from the valence-band top, the first cell alone gave (0/−1) unsettled at 0.17 eV; (−1/−2) at 0.91 eV.", "The level (0/−1) isn't settled, since if the localised hole comes out too deep, it comes out too near the valence band. The crossing (0/−2) doesn't depend on that, and lies 0.58 eV above the valence-band top. At the level (−1/−2) the hole is localised on a single O (one with 1 Hf, 1 Mg and 1 Zr neighbours). Its energy is taken from the orbital that it empties, in the distorted cell with that orbital filled, since r²SCAN would spread it out, and moves with the valence-band top from r²SCAN to HSE06.", "At a charge of −2, it has 6 O at 2.10 to 2.19 Å, where Hf had 6 O at 2.09 Å. At a charge of 0, it has 6 O at 1.97 to 2.20 Å, where Hf had 6 O at 2.09 Å, and lies 0.3 Å off the site, and one O atom has moved 1.1 Å off its site, and two O have formed a bond of 1.51 Å. At a charge of −1 the defect has the localised hole. 80% of its orbital is on one O. The O's bond to Zr, of 2.02 Å, lengthens by 0.22 Å, its bond to Hf, of 2.03 Å, lengthens by 0.17 Å, and its bond to Mg, of 2.15 Å, hardly changes.", "These energies put the crystal 53 meV per atom above its competing phases of other formulas, so it is taken as level with them, which narrows the chemical potentials' range or fixes them.", "At a charge of −1 the defect can capture an electron from the conduction-band bottom, which frees 4.35 eV. The atoms then move, by 3.4 amu^½ Å in mass-weighted distance, and give 1.47 eV to phonons, so the emission peaks at 2.88 eV. Of that relaxation, 0.43 eV is the correction for the cell's size, mostly for the ions' polarisation beyond it. The motion and its forces are only those within the cell. By the forces that set off that motion, the phonons' mean energy is 51 meV, and so the Huang–Rhys factor is 29. That makes the band 0.64 eV wide at half its height in the cold, and 0.74 eV at 300 K. The two states' parabolas cross 1.4 eV up, which is the classical barrier to capture without light. Any error in HSE06's gap passes into these energies. Stiff modes rule the phonons' mean energy, so the Huang–Rhys factor is a lower bound. The electron is taken from its band's edge, though by this method it first traps itself in this crystal, by 0.37 eV, which would lower the zero-phonon line by as much. In our tests of an earlier version of this method in GaN, emission peaks were 0.15 to 0.9 eV too low, or 4 to 26% of its gap.", "At a charge of +1, r²SCAN's own state would be stable. It is left out, since this method can't put a further hole's energy on the same footing as the trapped first one's, so the defect may well turn positive.", "These further numbers aren't settled. A state at a charge of +1 isn't counted, since this method can't put a further, loosely held hole on the same footing as the trapped first one. If it is counted, then by r²SCAN's own states, at +2, +1, 0 and −2, without the trapped one, (+1/−2) lies 0.65 eV above the valence-band top.", "By this method a hole also traps itself in the perfect crystal, by 0.34 eV, so no more than the rest of its depth binds it to the defect.", "These numbers aren't settled, and are only for information. Counted from the valence-band top, the runs put the level (0/−1) at 0.21 eV.", "O₂ is taken as no richer than at 1000 K and 1 bar, and all else is at 0 K. With the Fermi level less than 2.76 eV below the conduction-band bottom its energy is below zero, so it would form until it had pushed the Fermi level back. No growth is in equilibrium with so unstable a crystal. ", "HSE06 often makes so wide a gap too narrow, by a few tenths of an eV or, in the widest, by over 2 eV, so levels may lie further from one edge or both than is given, and one just inside the true gap may be missed. The edges' error also passes into the formation energies of charged states, and of those with a shallow or localised carrier.", "The chemical potentials rest on energies at 0 K in r²SCAN, by our DFT code, of the elements, the host and any competing phases, each relaxed within its symmetry and searched for lower magnetic states in small cells. Those phases were picked from lists of known and predicted crystals by earlier calculations and learned potentials' estimates, so one may have been missed. Unmeasured cells that seem to be only the host with a little of the guest weren't counted.", "Between the charges 0 and −2 this Mg's Bader charge changes by only 0.01 e, so the carriers that make that difference probably lie mostly on the host's atoms.", "This Mg has no valence electron left to give once the defect's charge is −2, so at 0 the further holes are on the host's atoms."], "on HSE06": ["Our DFT code then relaxed the perfect cell and five of the defect's structures in HSE06, on the same lattice. The perfect cell's atoms moved by up to 0.01 Å, which gained 0.09 eV, and the defect's structures were given the same moves beforehand. The valence-band top and the gap of 5.36 eV are HSE06's by our DFT code for the crystal's own cell, whose atoms were relaxed likewise, but on a k-mesh and with its symmetry kept. That widened the gap by 0.06 eV.", "At each structure's end our DFT code searched for a lower electronic state, with the net spin free. The atoms were held in that search, so it can miss a state that is lower only once they have moved. For the states that count it found none more than 0.03 eV lower.", "With r²SCAN, VASP also relaxed the states that are stable or nearly so in a larger supercell, of 144 atoms whose images lie 13.7 Å apart, and corrected them likewise. That changed their energies by −0.05 eV at 0, −0.01 eV at −1 and +0.04 eV at −2. HSE06 wasn't run in that cell, and its energies at those charges are given the same changes. Any other charge takes the change of the nearest one that was repeated without a trapped carrier. Where its own hole is spread and not trapped, that state takes the change of the one without it.", "As the Fermi level rises through the gap, the defect's charge goes from +2 to +1, then −2. (+2/+1) lies 0.46 eV above the valence-band top and 4.90 eV below the conduction-band bottom. (+1/−2) lies 0.80 eV above the valence-band top and 4.56 eV below the conduction-band bottom. It takes more than one electron at once (negative U), and there the charge 0 lies 0.10 eV higher and −1 lies 0.10 eV higher.", "Counting from the valence-band top, the study from r²SCAN's energies, in HSE06's gap of 5.30 eV on r²SCAN's structure, has (0/−1) unsettled at 0.21 eV; (−1/−2) at 0.95 eV. That study's energy at a charge of −1 isn't plain r²SCAN's, whose self-interaction tends to spread a carrier. The trapped hole's energy is taken from its orbital, as calculated in the same structure without that carrier.", "At a charge of −2, it has 6 O at 2.11 to 2.18 Å, where Hf had 6 O at 2.10 Å. At a charge of +1, with one unpaired electron and 88% of the atoms' spin on two O, it has 6 O at 1.92 to 2.26 Å, where Hf had 6 O at 2.10 Å, and lies 0.4 Å off the site, and one O atom has moved 1.2 Å off its site, and two O have formed a bond of 1.31 Å. At a charge of +2, it has 5 O at 1.86 to 2.10 Å, where Hf had 6 O at 2.10 Å (of which 1 O is now 2.37 Å away), and lies 0.5 Å off the site, and one O atom has moved 1.4 Å off its site, and two O have formed a bond of 1.42 Å.", "The defect's own relaxation in HSE06 gained 1.44 eV at +2, 0.26 eV at +1, 0.05 eV at 0, 0.01 eV at −1 and 0.01 eV at −2. With self-interaction taken out, the study in r²SCAN traps a hole 0.95 eV from the valence-band top, at a charge of −1. Methods can differ by half an eV or more on such a carrier, even on one structure.", "The following capture's numbers are only for information, and aren't settled, since one of its two states isn't counted as stable. At a charge of +1 the defect can capture an electron from the conduction-band bottom, which frees 4.46 eV. The atoms then move, by 3.0 amu^½ Å in mass-weighted distance, and give 1.57 eV to phonons, so the emission peaks at 2.88 eV. Of that relaxation, 0.37 eV is the correction for the cell's size, mostly for the ions' polarisation beyond it. The motion and its forces are only those within the cell. By the forces that set off that motion, the phonons' mean energy is 99 meV, and so the Huang–Rhys factor is 16. That makes the band 0.93 eV wide at half its height in the cold, and 0.95 eV at 300 K. The two states' parabolas cross 1.3 eV up, which is the classical barrier to capture without light. Any error in HSE06's gap passes into these energies. This capture is at the level (+1/0), 0.90 eV above the valence-band top and 4.46 eV below the conduction-band bottom. That isn't among the levels above, since the state at a charge of 0 misses being stable by 0.10 eV where it comes nearest. In that state, it has 6 O at 1.97 to 2.20 Å, where Hf had 6 O at 2.10 Å, and lies 0.3 Å off the site, and one O atom has moved 1.1 Å off its site, and two O have formed a bond of 1.48 Å.", "HSE06 often makes so wide a gap too narrow, by a few tenths of an eV or, in the widest, by over 2 eV, so levels may lie further from one edge or both than is given, and one just inside the true gap may be missed.", "The search didn't go past a charge of +2, at which two O are bonded to each other. Such a state can often take a further hole, so a higher charge may be stable.", "The search can miss holes that are trapped on separate anions, and the hybrid was given a further start for them only where its notes say so, on one choice of atoms. So a state with several holes may lie lower than any here, by some tenths of an eV or more, which would move or add levels on the valence band's side.", "At a charge of +2, some of the holes are in a bond between the host's own O atoms. In HSE06 the lowest such bond that we found in the perfect crystal, calculated likewise, has its own level (+2/0) 0.17 eV above the valence-band top. To move two of the defect's holes into one far away would cost 1.03 eV at +2 (by that bond's energy in the first supercell). The perfect crystal wasn't tried with several such bonds, which may attract each other, so a level at which a second one forms may still be the host's.", "This Mg has no valence electron left to give once the defect's charge is −2, so at +2 the further holes are on the host's atoms."], "on DD-RSH-CAM": ["Our DFT code then relaxed the perfect cell and five of the defect's structures in DD-RSH-CAM, on the same lattice. The perfect cell's atoms moved by up to 0.02 Å, which gained 0.13 eV, and the defect's structures were given the same moves beforehand. The valence-band top and the gap of 6.52 eV are DD-RSH-CAM's by our DFT code for the crystal's own cell, whose atoms were relaxed likewise, but on a k-mesh and with its symmetry kept. That widened the gap by 0.09 eV. DD-RSH-CAM's share of exact exchange falls from 100% at short range to 22% at long range, which is the inverse of the crystal's electronic permittivity, and is half way between at 0.3 Å. Where a band edge is made of d levels whose shell isn't full, DD-RSH-CAM's gap can be far too wide: by 1 to 3 eV in the monoxides from MnO to NiO (Liu et al., 2020, J. Phys.: Condens. Matter 32, 015502). In our tests it is 0.7 eV too wide in TiO₂, whose shell is empty, and in LiCoO₂, whose cobalt has no moment, it is 6.5 eV where HSE06 gives 4.2.", "At each structure's end our DFT code searched for a lower electronic state, with the net spin free. The atoms were held in that search, so it can miss a state that is lower only once they have moved. For the states that count it found none more than 0.03 eV lower.", "With r²SCAN, VASP also relaxed the states that are stable or nearly so in a larger supercell, of 144 atoms whose images lie 13.7 Å apart, and corrected them likewise. That changed their energies by −0.05 eV at 0, −0.01 eV at −1 and +0.04 eV at −2. DD-RSH-CAM wasn't run in that cell, and its energies at those charges are given the same changes. Any other charge takes the change of the nearest one that was repeated without a trapped carrier. Where its own hole is spread and not trapped, that state takes the change of the one without it.", "As the Fermi level rises through the gap, the defect's charge goes from +2 to +1, then −1, then −2. (+2/+1) lies 1.25 eV above the valence-band top and 5.27 eV below the conduction-band bottom. (+1/−1) lies 1.56 eV above the valence-band top and 4.96 eV below the conduction-band bottom. It takes more than one electron at once (negative U), and there the charge 0 lies 0.22 eV higher. (−1/−2) lies 1.72 eV above the valence-band top and 4.80 eV below the conduction-band bottom.", "Counting from the valence-band top, the study from r²SCAN's energies, in HSE06's gap of 5.3 eV, has (0/−1) unsettled at 0.21 eV; (−1/−2) at 0.95 eV. That puts (−1/−2) 4.35 eV below HSE06's conduction-band bottom. That study's energy at a charge of −1 isn't plain r²SCAN's, whose self-interaction tends to spread a carrier. The trapped hole's energy is taken from its orbital, as calculated in the same structure without that carrier.", "At a charge of −2, it has 6 O at 2.13 to 2.18 Å, where Hf had 6 O at 2.10 Å. At a charge of −1, with one unpaired electron and 88% of the atoms' spin on one O, it has 6 O at 2.08 to 2.18 Å, where Hf had 6 O at 2.10 Å. At a charge of +1, with one unpaired electron and 92% of the atoms' spin on two O, it has 6 O at 1.91 to 2.27 Å, where Hf had 6 O at 2.10 Å, and lies 0.4 Å off the site, and one O atom has moved 1.2 Å off its site, and two O have formed a bond of 1.30 Å. At a charge of +2, it has 5 O at 1.86 to 2.14 Å, where Hf had 6 O at 2.10 Å (of which 1 O is now 2.31 Å away), and lies 0.5 Å off the site, and one O atom has moved 1.4 Å off its site, and two O have formed a bond of 1.41 Å.", "The defect's own relaxation in DD-RSH-CAM gained 2.54 eV at +2, 0.40 eV at +1, 0.10 eV at 0, 0.03 eV at −1 and 0.01 eV at −2. With self-interaction taken out, the study in r²SCAN traps a hole 0.95 eV from the valence-band top, at a charge of −1. Methods can differ by half an eV or more on such a carrier, even on one structure.", "The following capture's numbers are only for information, and aren't settled, since one of its two states isn't counted as stable. At a charge of +1 the defect can capture an electron from the conduction-band bottom, which frees 4.74 eV. The atoms then move, by 3.0 amu^½ Å in mass-weighted distance, and give 1.70 eV to phonons, so the emission peaks at 3.04 eV. Of that relaxation, 0.39 eV is the correction for the cell's size, mostly for the ions' polarisation beyond it. The motion and its forces are only those within the cell. By the forces that set off that motion, the phonons' mean energy is 97 meV, and so the Huang–Rhys factor is 17. That makes the band 0.96 eV wide at half its height in the cold, and 0.98 eV at 300 K. The two states' parabolas cross 1.4 eV up, which is the classical barrier to capture without light. Any error in DD-RSH-CAM's gap passes into these energies. This capture is at the level (+1/0), 1.78 eV above the valence-band top and 4.74 eV below the conduction-band bottom. That isn't among the levels above, since the state at a charge of 0 misses being stable by 0.22 eV where it comes nearest. In that state, it has 6 O at 1.97 to 2.22 Å, where Hf had 6 O at 2.10 Å, and lies 0.3 Å off the site, and one O atom has moved 1.1 Å off its site, and two O have formed a bond of 1.45 Å.", "The search didn't go past a charge of +2, at which two O are bonded to each other. Such a state can often take a further hole, so a higher charge may be stable.", "The search can miss holes that are trapped on separate anions, and the hybrid was given a further start for them only where its notes say so, on one choice of atoms. So a state with several holes may lie lower than any here, by some tenths of an eV or more, which would move or add levels on the valence band's side.", "At a charge of +2, some of the holes are in a bond between the host's own O atoms. In DD-RSH-CAM the lowest such bond that we found in the perfect crystal, calculated likewise, has its own level (+2/0) 0.93 eV above the valence-band top. To move two of the defect's holes into one far away would cost 1.18 eV at +2 (by that bond's energy in the first supercell). The perfect crystal wasn't tried with several such bonds, which may attract each other, so a level at which a second one forms may still be the host's.", "This Mg has no valence electron left to give once the defect's charge is −2, so at +2 the further holes are on the host's atoms."]}, "run_times": ["HSE06 single point, with a search for lower states, in our DFT code (72 atoms): 20 s on one H200.", "HSE06 relaxation, with a search for lower states, in our DFT code (72 atoms): 18 s on one H200.", "HSE06 band edges of the host in our DFT code (6 atoms): 9 s on 16 vCPUs (AMD EPYC).", "HSE06 relaxation of the host's own cell in our DFT code (6 atoms): 38 s on 8 vCPUs (Intel Xeon).", "HSE06 band edges of the host in our DFT code (6 atoms): 15 s on 8 vCPUs (AMD EPYC).", "HSE06 relaxation, with a search for lower states, in our DFT code, 5 runs (72 atoms): 464 to 3,496 s each on 8 vCPUs (AMD EPYC, Intel Xeon).", "DD-RSH-CAM single point, with a search for lower states, in our DFT code (72 atoms): 28 s on one H200.", "DD-RSH-CAM relaxation, with a search for lower states, in our DFT code (72 atoms): 21 s on one H200.", "DD-RSH-CAM band edges of the host in our DFT code (6 atoms): 15 s on 16 vCPUs (AMD EPYC).", "DD-RSH-CAM relaxation of the host's own cell in our DFT code (6 atoms): 37 s on 8 vCPUs (AMD EPYC).", "DD-RSH-CAM band edges of the host in our DFT code (6 atoms): 45 s on 8 vCPUs (Intel Xeon).", "DD-RSH-CAM relaxation, with a search for lower states, in our DFT code, 5 runs (72 atoms): 1,078 to 6,786 s each on 8 vCPUs (AMD EPYC, Intel Xeon).", "HSE06 single point, with a search for lower states, in our DFT code (72 atoms): 515 s on 8 vCPUs (Intel Xeon).", "DD-RSH-CAM single point, with a search for lower states, in our DFT code (72 atoms): 611 s on 8 vCPUs (Intel Xeon).", "HSE06 single point of a reference in our DFT code, 2 runs (2 atoms): 24 to 61 s each on 8 vCPUs (AMD EPYC).", "r²SCAN single point, with a search for lower states, in our DFT code, 4 runs (72 atoms): 47 to 73 s each on 8 vCPUs (AMD EPYC, Intel Xeon).", "r²SCAN single point of a reference in our DFT code, 2 runs (2 atoms): 4 to 7 s each on 8 vCPUs (AMD EPYC)."]}